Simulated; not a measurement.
{"formula": "Pt9ZnGa2", "space_group": "P4/mmm", "property": "orbital make-up of the electronic states", "method": {"name": "r²SCAN, with Löwdin's projections of the states", "program": "our DFT code", "known_error": "In our tests on 61 crystals, our DFT code and VASP agreed within 0.05 eV on a centre and 1 point on a share nine times in ten, but another choice of orbitals often changes a share by 10 to 60% of itself, and typically moves a centre by 0.1 eV, or by 0.3 for an early metal's d and 0.7 for a metal's p."}, "notes": ["Our DFT code projects the states on free atoms' orbitals, made orthogonal by Löwdin's method, and our own script averages over energy, so counts and shares are approximate.", "A shell's centre is the mean energy of the middle 80% of its filled states, over all its element's atoms, and its marks are the means around their 10% and 90% points. Its count includes its share of the bonds, so a formally empty shell has one too.", "In our tests against measurement (in arXiv:1505.05245 and arXiv:2007.11150), r²SCAN put the d states of Zn and Cd 1.6 to 3.2 eV too high.", "Energies are from the Fermi level, and states are counted down to −12 eV, or −17 for Zn 3d, Ga 4s and Ga 4p. A shell may have gaps between its marks, so its centre is a mean and needn't be a level. Weight in a distant band can pull a mark far out, and the centre too.", "Densities of states are of both spins, and are converged to about 5%, except beside narrow peaks and in dips. Those at the Fermi level are averaged over about 0.1 eV, so beside a steep edge they take in its tail.", "The rest of the states lies in shells that aren't named, such as most elements' outer s, or in no orbital, as between the atoms. Most metals' empty p shells aren't projected on, so their neighbours' counts and shares take in part of that weight.", "These states are calculated without spin–orbit coupling, which would split Pt 5d."], "values": {"filled_shells": {"Pt 5d": {"electrons_per_atom": 9.0, "centre_eV": -3.4, "lower_mark_eV": -6.0, "upper_mark_eV": -1.1}, "Zn 3d": {"electrons_per_atom": 10.0, "centre_eV": -7.02, "lower_mark_eV": -7.4, "upper_mark_eV": -5.7}, "Ga 4s": {"electrons_per_atom": 1.3, "centre_eV": -6.76, "lower_mark_eV": -9.8, "upper_mark_eV": -0.5}, "Ga 4p": {"electrons_per_atom": 2.1, "centre_eV": -4.97, "lower_mark_eV": -7.9, "upper_mark_eV": -1.7}}, "states_at_the_fermi_level_per_eV_per_atom": 0.74, "mean_states_per_eV_per_atom_in_ranges_from_the_fermi_level": {"−1.5 to 0 eV": 0.89, "−0.3 to 0 eV": 0.69, "0 to 0.3 eV": 0.68, "0 to 1.5 eV": 0.27}, "shares_at_the_fermi_level_percent": {"Pt 5d": 83, "Ga 4s": 4, "Ga 4p": 3, "the rest": 10}, "states_at_the_fermi_level_per_eV_per_atom_of_its_element": {"Pt 5d": 0.82, "Zn 3d": 0.015, "Ga 4s": 0.18, "Ga 4p": 0.12}}, "structure": {"cell": {"a": 3.902, "c": 11.724}, "sites": [["Pt", "1a", 0, 0, 0], ["Pt", "2e", 0, 0.5, 0.5], ["Pt", "2g", 0, 0, 0.3336], ["Pt", "4i", 0, 0.5, 0.1665], ["Zn", "1c", 0.5, 0.5, 0], ["Ga", "2h", 0.5, 0.5, 0.3316]], "relaxed_in": "r²SCAN", "starting_structure": "a calculated one from the Alexandria database"}, "ground_state": {"method": "r²SCAN", "program": "our DFT code", "energy_above_hull_meV_per_atom": 18, "magnetic_order": "none"}, "notes_on_the_results": {"notes": ["Within 1.5 eV of the Fermi level the density of states, per eV and atom and averaged over about 0.1 eV, is highest (1.56) at the lower end of that range. Within 1.5 eV of the Fermi level it is lowest (0.054) at +0.90 eV."]}, "run_times": {"this_property": ["Our DFT code, r²SCAN single point with density of states (12 atoms, 243 k-points, 1,734-point k-mesh for the density of states): 23 s on 16 vCPUs (AMD EPYC)."]}}